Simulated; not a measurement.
{"formula": "Ba2SrSc2O6", "space_group": "I4/mmm", "property": "electric field gradients and quadrupole couplings", "method": {"name": "r²SCAN", "program": "dft", "known_error": "In our tests on 74 crystals, 83 quadrupole couplings of various elements lay typically 10% from the measured ones, and within 25% four times in five, though small ones can be far off."}, "notes": ["The gradients are for atoms at rest. Vzz is the tensor's principal value of largest size. A coupling is the size of eQVzz/h, for the isotope's tabulated quadrupole moment Q (Stone, IAEA, INDC(NDS)-0833, 2021). A site's number counts its element's sites in the structure's order.", "The remaining notes are on the crystal's structure and ground state.", "The gap in r²SCAN is typically 20 to 30% too narrow, by our tests."], "structure": {"cell": {"a": 4.109, "c": 20.813}, "sites": [["Ba", "4e", 0, 0, 0.1801], ["Sr", "2a", 0, 0, 0], ["Sc", "4e", 0, 0, 0.4031], ["O", "4e", 0, 0, 0.3082], ["O", "8g", 0, 0.5, 0.079]], "relaxed_in": "r²SCAN", "starting_structure": "a calculated one from the Open Quantum Materials Database"}, "values": {"sites": {"Ba": {"Vzz_1e21_V_per_m2": -7.0, "asymmetry": 0.0, "isotope": "137Ba", "quadrupole_coupling_size_MHz": 40.0, "highest_NQR_line_MHz": 20.0}, "Sr": {"Vzz_1e21_V_per_m2": -3.32, "asymmetry": 0.0, "isotope": "87Sr", "quadrupole_coupling_size_MHz": 24.5, "highest_NQR_line_MHz": 4.08}, "Sc": {"Vzz_1e21_V_per_m2": 5.87, "asymmetry": 0.0, "Vzz_axis": "along c (towards a neighbouring O)", "isotope": "45Sc", "quadrupole_coupling_size_MHz": 31.2, "highest_NQR_line_MHz": 6.69}, "O1": {"Vzz_1e21_V_per_m2": -1.62, "asymmetry": 0.0, "isotope": "17O", "quadrupole_coupling_size_MHz": 1.0, "highest_NQR_line_MHz": 0.301}, "O2": {"Vzz_1e21_V_per_m2": 2.29, "asymmetry": 0.69, "isotope": "17O", "quadrupole_coupling_size_MHz": 1.42, "highest_NQR_line_MHz": 0.396}}}, "ground_state": {"method": "r²SCAN", "program": "dft", "energy_above_hull_meV_per_atom": 0, "magnetic_order": "none"}, "run_times": {"this_property": ["r²SCAN single point with electric field gradients (11 atoms, 243 k-points): 8 s on 4 vCPUs (AMD EPYC)."]}}